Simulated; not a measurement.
{"formula": "HfTiPt2", "space_group": "Amm2", "property": "electric field gradients and quadrupole couplings", "method": {"name": "r²SCAN", "program": "dft", "known_error": "These runs use's own PAW data, which differ from the ground state's."}, "notes": ["The gradients are for atoms at rest. Vzz is the tensor's principal value of largest size. A coupling is the size of eQVzz/h, for the isotope's tabulated quadrupole moment Q (Stone, IAEA, INDC(NDS)-0833, 2021). A site's number counts its element's sites in the structure's order.", "Spin–orbit coupling is left out, which can move the gradients at and beside Hf and Pt. In our tests it moved some heavy elements' by next to nothing, and Bi's in Bi₂Se₃ by over half."], "caution": "Some of these results are doubtful; see the notes after them.", "structure": {"cell": {"a": 4.234, "b": 3.267, "c": 10.133}, "sites": [["Hf", "2a", 0, 0, 0], ["Ti", "2b", 0.5, 0, 0.2866], ["Pt", "2a", 0, 0, 0.7372], ["Pt", "2b", 0.5, 0, 0.5522]], "relaxed_in": "r²SCAN", "starting_structure": "a calculated one from the Open Quantum Materials Database"}, "values": {"sites": {"Hf": {"Vzz_1e21_V_per_m2": 1.99, "asymmetry": 0.03, "isotope": "177Hf", "quadrupole_coupling_size_MHz": 162, "highest_NQR_line_MHz": 34.8}, "Ti": {"Vzz_1e21_V_per_m2": -0.97, "asymmetry": 0.96, "isotope": "49Ti", "quadrupole_coupling_size_MHz": 5.78, "highest_NQR_line_MHz": 1.11}, "Pt1": {"Vzz_1e21_V_per_m2": 25.8, "asymmetry": 0.02, "Vzz_axis": "along b"}, "Pt2": {"Vzz_1e21_V_per_m2": 33.7, "asymmetry": 0.47, "Vzz_axis": "along b"}}}, "ground_state": {"method": "r²SCAN", "program": "dft", "energy_above_hull_meV_per_atom": 34, "magnetic_order": "none"}, "notes_on_the_results": {"notes": ["By Löwdin's projections in the DFT code, Pt1's d orbitals hold 8.91 electrons, and dxy + dx²−y² − (dxz + dyz)/2 − dz² is −0.08, with z along the axis of Vzz; Pt2's d orbitals hold 8.89 electrons, and dxy + dx²−y² − (dxz + dyz)/2 − dz² is −0.07, with z along the axis of Vzz. These counts move charge from anions to cations, so they compare only between sites with like neighbours, and to about 0.03 electron. A positive imbalance makes Vzz more positive, but uneven p orbitals, which aren't counted, often outweigh it.", "The gradient at Pt1 and Pt2 is what is left of large parts that cancel.", "At Hf and Ti, a coarser mesh of k-points may change the gradient by up to a quarter, or by 0.04 × 10²¹ V/m² where it is small.", "We haven't compared a gradient at Pt1 and Pt2 with measurement, so the known error doesn't cover it.", "Where the asymmetry is near 1, Vzz's sign and axis say little."]}, "run_times": {"this_property": ["r²SCAN single point with electric field gradients (4 atoms, 14,592 k-points): 1.9 min on 16 vCPUs (Intel Xeon).", "r²SCAN single point with electric field gradients on a coarser k-mesh as a check (4 atoms, 5,616 k-points): 2.3 min on 4 vCPUs (Intel Xeon).", "r²SCAN single point (4 atoms, 2,940 k-points): 56 s on 4 vCPUs (AMD EPYC).", "Together these used 44 vCPU-minutes."]}}